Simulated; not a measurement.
{"formula": "TaO2", "space_group": "I4_1/amd", "property": "relaxed structure and formation energy", "method": {"name": "r²SCAN", "program": "dft", "known_error": "On oxides and halides in our tests, it missed measured formation enthalpies by 0.07 eV per atom and volumes by 1% on average. Its competing phases and elements may have used any of our builds. Put on one zero, their energies agreed within 0.13 meV per atom in nine of ten, but about one magnetic run in fifty ended in another state."}, "notes": ["A learned potential took the relaxation's first steps, and DFT finished it. No distortion of lower symmetry was looked for, except any that an order of spins or orbitals brings, so the crystal may be unstable against one.", "The values with spin–orbit coupling rest on a further run, with no atom moved. All the others leave it out.", "The hull is built from a list of measured and predicted phases of these elements, in the same method. Most of those were relaxed by a learned potential and then loosely by DFT, which in a few left the potential's cell as it was.", "In our tests the cohesive energies of 22 transition metals missed by 0.4 eV per atom on average, and a compound carries its elements' errors in proportion.", "The states at the Fermi level are averaged over about 0.1 eV.", "The formation energy is relative to bcc Ta and O₂ molecules."], "structure": {"origin_choice": 2, "cell": {"a": 4.012, "c": 8.752}, "sites": [["Ta", "4a", 0, 0.75, 0.125], ["O", "8e", 0, 0.25, 0.12]], "relaxed_in": "r²SCAN", "before_relaxation": {"source": "a calculated one from the Alexandria database", "space_group": "I4_1/amd", "origin_choice": 2, "cell": {"a": 4.044, "c": 8.844}, "sites": [["Ta", "4a", 0, 0.75, 0.125], ["O", "8e", 0, 0.25, 0.1198]]}}, "values": {"formation_energy_eV_per_atom": -2.779, "energy_above_hull_meV_per_atom": 113, "cohesive_energy_eV_per_atom": 7.32, "band_gap_eV": 0.0, "states_at_fermi_level_per_eV_per_atom": 0.21, "unenhanced_sommerfeld_coefficient_mJ_per_K2_per_mol_of_atoms": 0.5, "density_g_per_cm3": 10.04, "volume_Å3_per_atom": 11.74, "magnetic_order": "none", "formation_energy_with_spin_orbit_eV_per_atom": -2.773, "band_gap_with_spin_orbit_eV": 0.0, "states_at_fermi_level_with_spin_orbit_per_eV_per_atom": 0.21, "dimensions_of_bonding": 3, "is_polar": false, "nearest_neighbours_Å": {"Ta–O": 2.01}, "neighbours": {"Ta": "6 O (4 at 2.01 and 2 at 2.14 Å) [TaO₆ octahedron]", "O": "3 Ta (2 at 2.01 and 1 at 2.14 Å)"}, "shortest_distances_of_other_pairs_Å": {"Ta–Ta": 2.97}, "lowest_mixture_of_other_formulas": [{"formula": "Ta2O5", "space_group": "C2/c", "share_of_atoms": 0.7, "formation_energy_eV_per_atom": -3.09, "structure_is_by_analogy": true}, {"formula": "Ta4O5", "space_group": "P4_2/nmc", "share_of_atoms": 0.3, "formation_energy_eV_per_atom": -2.428, "structure_is_by_analogy": true}], "energy_above_that_mixture_meV_per_atom": 113}, "measured": ["Measured on TaO2 (P42/mnm): band gap 0.3 eV (film, spectroscopic ellipsometry).", "Measured on TaO2 (tetragonal, P42/mnm): density 10 g/cm³ (298 K).", "Measured on TaO2 (I41/a): volume 11.31 Å³/atom (diffraction)."], "notes_on_the_results": {"notes": ["Through its 6 O, Ta shares edges with 4 Ta, and corners with 4 Ta (Ta–O–Ta 178°).", "Another structure of this formula, in space group I4_1/a, lies 73 meV per atom below the crystal. That structure has a formation energy of −2.852 eV per atom and 11.7 Å³ per atom, and is listed with 24 atoms in its primitive cell. On its own mesh of k-points, that structure's gap is 0.5 eV in r²SCAN (a full calculation, which looks between those k-points, may find it up to 1 eV narrower, or closed).", "No lower state came from starting with parallel or opposed spins."]}, "run_times": {"relaxation_and_ground_state": ["The learned potential PET-MAD, first guess at the structure, which DFT may not use (6 atoms): 11 s on 4 vCPUs (AMD EPYC).", "r²SCAN single point, 11 runs: from 5 s (6 atoms, 128 k-points, spin-polarised) to 13 s (12 atoms, 128 k-points, spin-polarised, light settings) on 4 vCPUs (AMD EPYC), summing to 87 s.", "r²SCAN relaxation (6 atoms, 600 k-points, 7 steps): 9 s on 4 vCPUs (AMD EPYC).", "r²SCAN relaxation (6 atoms, 1,152 k-points, 5 steps): 11 s on 16 vCPUs (AMD EPYC).", "r²SCAN single point with band energies (6 atoms, 600 k-points, bands at 278 k-points): 9 s on 4 vCPUs (AMD EPYC).", "r²SCAN single point with density of states (6 atoms, 245 k-points, 1,960-point k-mesh for the density of states): 7 s on 4 vCPUs (AMD EPYC).", "r²SCAN+SOC single point with density of states (6 atoms, 245 k-points, 1,960-point k-mesh for the density of states): 9 s on 16 vCPUs (AMD EPYC).", "Together these used 14 vCPU-minutes."]}}